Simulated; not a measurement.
{"formula": "AgNO3", "space_group": "R3c", "property": "dielectric response", "method": {"name": "r²SCAN perturbation theory, at 0 K", "program": "dft", "known_error": "In our tests against measurements, in r²SCAN, electronic permittivities under 5, in transition metals' compounds, were typically 10% off (4 crystals), and static ones under 20 were 4% off (85, mostly measured at room temperature)."}, "notes": ["The indices and the reflectance, at normal incidence, hold well below the gap and above the vibrations, and the polarisability is by Clausius and Mossotti's relation. A single permittivity is a mean over directions, and the single index and the reflectance follow from the mean electronic permittivity. The principal indices are listed lowest first, and the birefringence is their spread.", "Tensors have x along a and y in the plane of a and b, and a Born tensor is that of the atom at its site's listed position, with a row for each direction of the field.", "The listed frequencies are harmonic, at Γ and transverse, with each degenerate set given once. Stability away from Γ wasn't calculated.", "The static permittivity is for a cell that keeps its shape, so it leaves out any part from a piezoelectric strain.", "The remaining notes are on the crystal's structure and ground state.", "r²SCAN puts Cu's and Ag's filled d levels too high, so such a compound's gap is typically 0.8 to 1.5 eV too narrow, and can close."], "structure": {"cell": {"a": 5.155, "c": 16.388}, "sites": [["Ag", "6a", 0, 0, 0], ["N", "6a", 0, 0, 0.2246], ["O", "18b", 0.1263, 0.3981, 0.3907]], "relaxed_in": "r²SCAN", "starting_structure": "a calculated one from the Materials Project"}, "values": {"static_permittivity": 7.46, "electronic_permittivity": 3.42, "ionic_permittivity": 4.04, "refractive_index": 1.85, "principal_refractive_indices": [1.603, 1.961, 1.961], "birefringence": 0.358, "reflectance_below_the_gap": 0.089, "electronic_polarisability_Å3_per_formula_unit": 6.7, "static_permittivity_tensor": [[7.44, 0, 0], [0, 7.44, 0], [0, 0, 7.49]], "electronic_permittivity_tensor": [[3.84, 0, 0], [0, 3.84, 0], [0, 0, 2.57]], "born_charges_e": [{"site": "Ag", "mean": 1.32, "tensor": [[1.42, -0.09, 0], [0.09, 1.42, 0], [0, 0, 1.13]]}, {"site": "N", "mean": 2.2, "tensor": [[3.34, -0.22, 0], [0.22, 3.34, 0], [0, 0, -0.07]]}, {"site": "O", "mean": -1.18, "tensor": [[-1.01, -0.57, -0.08], [-0.49, -2.17, 0.02], [-0.12, -0.08, -0.35]]}], "infrared_active_frequencies_cm-1": [59, 60, 95, 126, 175, 191, 198, 718, 722, 785, 1055, 1316, 1342], "permittivity_that_each_adds": [0.0, 1.56, 1.01, 0.54, 0.28, 0.16, 0.08, 0.0, 0.0, 0.0, 0.0, 0.37, 0.03], "other_optical_frequencies_cm-1": [74, 157, 223, 787, 1053], "highest_polar_longitudinal_frequency_cm-1": 1420}, "measured": ["Measured on AgNO3 (Pbca): refractive index 1.744 (293 K).", "Measured on AgNO3 (Pbca): refractive index 1.729 (at 589 nm).", "Measured on AgNO3 (Pbca): static permittivity 9 (at 3 MHz).", "Measured on AgNO3 (Pbca): static permittivity 9 (300 K)."], "ground_state": {"method": "r²SCAN", "program": "dft", "energy_above_hull_meV_per_atom": 0, "magnetic_order": "none"}, "notes_on_the_results": {"notes": ["Of the 4.04 that the ions add to the mean permittivity, 1.56 comes from the vibration at 60 cm⁻¹ (kinetic energy 59% O, 30% Ag and 11% N), 1.01 from that at 95 cm⁻¹ (70% O and 22% Ag) and 0.54 from that at 126 cm⁻¹ (53% O, 35% Ag and 12% N). The polar vibrations' mean frequency, weighted by what each adds and taken over inverse squares, is 83 cm⁻¹.", "The lowest optical vibration's kinetic energy is 64% Ag and 29% O, and the highest one's 73% N and 27% O."]}, "run_times": {"this_property": ["r²SCAN DFPT Γ-point phonons, permittivity and Born charges with their ground state (10 atoms, 128 k-points, 128-point k-mesh for the density and further k-points of its own for the field's response): 27 s on 4 vCPUs (AMD EPYC 9R45)."]}}